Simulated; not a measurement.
{"material": "amorphous B₅₈Al₄₂ oxide", "family": "silicate glasses and oxynitrides", "design": {"base": "B", "second": "Al", "second_percent": 42, "third": null, "third_percent": 0, "fourth": null, "fourth_percent": 0, "nitrogen": 0}, "nominal_atomic_percent": {"Al": 16.8, "B": 23.2, "O": 60.0}, "method": "One cell of this glass, which learned potentials quenched from the melt and DFT then relaxed. One cell's values scatter about the glass's. Springs kept the hot anions from pairing. So fast a quench leaves more disorder than a real glass has, and the composition may really crystallise or unmix. VASP then calculated the cells in r²SCAN+rVV10 at one k-point, without spin. A cell counts as relaxed if no force is over 0.15 eV/Å. A learned potential proposes how the ions follow a strain or a field, and directions in which it slides are pinned. That can leave one cell's modulus a fifth too high. The moduli are Voigt's averages, an upper bound. Neighbours are counted within 1.32 times the cation's usual distance to its three nearest anions, and their means are over the cations. The mean bond length averages each kind of bond's median. The formation energy is from the elements' crystals and molecules, whose runs had their own cutoff and k-meshes, with no correction. The electrons' responses are plain r²SCAN's. The spectrum is of independent electrons on a finer mesh, with the empty bands raised by HSE06's shift. Tauc's line is fitted where α is 30,000 to 200,000 per cm, and no gap is given where it ends well below the cells' lowest transitions. The index is at 633 nm, from ε∞ in a finite field, with that spectrum's dispersion.", "check_against_measurements": {"summary": "Against measurements on dense films and bulk glasses of oxides and oxynitrides, this method's mean error, and its root-mean-square error in a change, were: density 1% low and 5% (45 cases); Young's modulus 18% low and 21% (29 cases); index 1% high and 3% (34 cases); dielectric constant κ 3% low and 37% (76 cases); Tauc gap 13% low and 23% (31 cases, and 1 with no value). Over amorphous materials of all sorts, they were 1% high and 2% for 50 bond lengths, and 1% high and 13% for 53 coordination numbers. No formation energy or thermal conductivity was compared.", "properties": {"density": {"bar": "met", "least_change_taken_as_resolved": "12%"}, "Young's modulus": {"bar": "missed, with an error in a change of 21% (23% among films), against a bar of 11% and 64% for predicting no change", "least_change_taken_as_resolved": "26%"}, "refractive index": {"bar": "missed, with an error in a change of 4.1% among films, against a bar of 3.5% and 19% for predicting no change", "least_change_taken_as_resolved": "7%"}, "dielectric constant κ": {"bar": "missed, with an error in a change of 37% (45% among films), against a bar of 15% and 90% for predicting no change", "least_change_taken_as_resolved": "57%"}, "Tauc gap": {"bar": "missed, with an error in a change of 23%, against a bar of 9% and 39% for predicting no change", "least_change_taken_as_resolved": "26%"}, "mean bond length": {"bar": "missed, with an error in a change of 2.7% among films, against a bar of 2% and 22% for predicting no change", "least_change_taken_as_resolved": "4%"}, "mean coordination number": {"bar": "missed, with an error in a change of 13% (15% among films), against a bar of 10% and 69% for predicting no change", "least_change_taken_as_resolved": "17%"}}}, "atoms_in_the_cell": {"Al": 17, "B": 23, "O": 60}, "density_g_per_cm3": 2.457, "youngs_modulus_gpa": 69.411, "mean_coordination": 3.625, "mean_bond_length_angstrom": 1.59, "formation_energy_ev_per_atom": -2.779, "bulk_modulus_gpa": 48.332, "shear_modulus_gpa": 27.53, "failures": [], "structure_from_the_learned_potential": {"cubic_cell_side_angstrom": 10.387, "positions_angstrom": {"Al": [[0.012, 5.968, 5.775], [9.112, 9.076, 5.451], [5.597, 5.398, 2.882], [0.624, 5.206, 2.589], [2.446, 3.408, 3.467], [8.545, 6.266, 3.046], [7.298, 6.513, 6.706], [5.285, 9.997, 3.074], [1.964, 5.156, 7.69], [7.114, 3.4, 3.824], [0.133, 8.782, 0.359], [9.463, 6.108, 8.27], [4.02, 6.96, 6.604], [4.563, 2.265, 8.84], [7.803, 8.573, 9.21], [10.04, 2.247, 3.756], [0.662, 1.434, 1.116]], "B": [[6.813, 7.846, 1.656], [2.176, 1.06, 7.924], [2.723, 10.145, 6.06], [4.7, 4.783, 10.354], [6.299, 0.417, 8.063], [5.762, 6.854, 0.199], [9.163, 0.688, 9.755], [3.169, 5.977, 4.318], [4.889, 2.433, 2.637], [5.982, 2.314, 6.394], [9.893, 0.644, 7.606], [5.05, 4.53, 7.147], [2.843, 7.489, 9.125], [1.938, 2.867, 9.557], [1.209, 3.245, 5.594], [9.568, 5.941, 0.263], [2.586, 5.717, 0.466], [1.233, 8.517, 5.242], [2.538, 9.614, 0.119], [4.801, 8.992, 0.599], [6.372, 8.356, 5.328], [2.889, 9.397, 3.839], [10.07, 10.0, 2.93]], "O": [[1.7, 8.724, 3.973], [6.847, 9.59, 8.204], [3.827, 9.95, 0.374], [9.485, 10.142, 6.732], [8.853, 5.613, 6.559], [1.4, 10.307, 0.405], [9.301, 10.0, 4.031], [9.425, 5.624, 1.621], [8.072, 7.236, 8.154], [1.737, 9.243, 6.288], [2.773, 6.793, 5.352], [7.222, 5.243, 3.647], [4.495, 5.818, 4.123], [9.895, 7.23, 10.208], [7.077, 7.621, 0.186], [0.091, 2.506, 5.422], [9.166, 9.621, 9.808], [5.664, 5.641, 9.916], [10.015, 5.823, 3.986], [9.444, 1.347, 0.473], [0.049, 7.847, 5.457], [5.823, 6.698, 1.704], [5.983, 9.253, 4.461], [6.187, 5.162, 6.993], [3.114, 0.576, 7.076], [3.821, 5.212, 7.189], [5.044, 3.081, 7.269], [2.802, 1.803, 8.945], [3.365, 7.83, 7.953], [1.488, 5.831, 1.167], [0.76, 3.407, 2.847], [1.687, 3.834, 8.714], [5.694, 3.608, 2.647], [3.338, 10.232, 4.865], [6.34, 1.076, 6.816], [2.111, 8.401, 9.954], [2.653, 6.147, 9.468], [0.853, 0.958, 7.893], [3.779, 5.217, 0.945], [7.777, 7.783, 2.593], [6.331, 2.919, 5.288], [8.469, 2.596, 3.302], [7.716, 7.97, 5.52], [0.382, 0.871, 2.783], [3.564, 2.562, 2.512], [0.688, 6.383, 7.574], [9.326, 5.067, 9.666], [9.018, 1.229, 8.512], [5.64, 0.995, 9.094], [1.14, 4.536, 6.138], [10.192, 9.021, 2.03], [3.691, 9.267, 2.809], [5.552, 1.286, 2.851], [4.585, 3.539, 9.931], [2.423, 2.853, 5.108], [1.568, 2.703, 0.416], [2.288, 5.224, 3.571], [4.72, 7.829, 10.299], [5.631, 7.551, 6.197], [5.87, 9.151, 1.535]]}}, "structure_relaxed_by_dft": {"cubic_cell_side_angstrom": 10.406, "positions_angstrom": {"Al": [[0.009, 5.975, 5.8], [9.133, 9.08, 5.463], [5.619, 5.411, 2.893], [0.627, 5.219, 2.616], [2.463, 3.431, 3.485], [8.57, 6.282, 3.062], [7.313, 6.521, 6.726], [5.289, 10.007, 3.081], [1.962, 5.162, 7.722], [7.132, 3.421, 3.832], [0.14, 8.786, 0.333], [9.476, 6.123, 8.305], [4.032, 6.982, 6.634], [4.572, 2.273, 8.849], [7.812, 8.592, 9.222], [10.074, 2.253, 3.768], [0.656, 1.427, 1.114]], "B": [[6.833, 7.87, 1.665], [2.178, 1.067, 7.935], [2.721, 10.182, 6.048], [4.707, 4.803, 10.356], [6.314, 0.418, 8.06], [5.776, 6.877, 0.207], [9.176, 0.68, 9.758], [3.183, 6.003, 4.332], [4.899, 2.442, 2.64], [5.989, 2.319, 6.39], [9.913, 0.642, 7.606], [5.046, 4.541, 7.148], [2.829, 7.497, 9.154], [1.948, 2.864, 9.582], [1.225, 3.254, 5.619], [9.594, 5.939, 0.271], [2.588, 5.724, 0.482], [1.244, 8.512, 5.261], [2.545, 9.644, 0.121], [4.812, 9.018, 0.61], [6.379, 8.381, 5.347], [2.875, 9.409, 3.828], [10.09, 9.996, 2.922]], "O": [[1.689, 8.728, 3.98], [6.863, 9.609, 8.212], [3.836, 9.979, 0.379], [9.527, 10.161, 6.718], [8.87, 5.63, 6.587], [1.404, 10.338, 0.393], [9.322, 9.971, 4.022], [9.452, 5.642, 1.639], [8.069, 7.235, 8.187], [1.767, 9.244, 6.298], [2.796, 6.828, 5.371], [7.245, 5.258, 3.661], [4.508, 5.839, 4.12], [9.931, 7.223, 10.211], [7.091, 7.653, 0.186], [0.121, 2.49, 5.435], [9.188, 9.626, 9.806], [5.675, 5.665, 9.928], [10.034, 5.834, 4.008], [9.468, 1.336, 0.457], [0.055, 7.848, 5.49], [5.845, 6.705, 1.71], [5.985, 9.273, 4.473], [6.177, 5.19, 6.992], [3.107, 0.602, 7.063], [3.813, 5.224, 7.206], [5.049, 3.089, 7.272], [2.814, 1.799, 8.963], [3.377, 7.833, 7.991], [1.492, 5.837, 1.195], [0.772, 3.421, 2.882], [1.703, 3.827, 8.73], [5.715, 3.62, 2.662], [3.303, 10.288, 4.834], [6.358, 1.081, 6.809], [2.116, 8.419, 9.986], [2.636, 6.156, 9.499], [0.854, 0.962, 7.923], [3.789, 5.229, 0.941], [7.801, 7.792, 2.599], [6.325, 2.934, 5.28], [8.502, 2.622, 3.337], [7.727, 7.985, 5.544], [0.373, 0.87, 2.786], [3.572, 2.598, 2.514], [0.684, 6.387, 7.603], [9.337, 5.059, 9.695], [9.025, 1.217, 8.511], [5.652, 1.002, 9.091], [1.137, 4.547, 6.162], [10.234, 9.031, 2.004], [3.7, 9.248, 2.814], [5.539, 1.279, 2.839], [4.577, 3.566, 9.915], [2.45, 2.886, 5.131], [1.568, 2.695, 0.42], [2.291, 5.244, 3.598], [4.729, 7.852, 10.333], [5.635, 7.58, 6.22], [5.879, 9.17, 1.55]]}}, "run_times": ["melt and quench on the learned potential PET-MAD-S 1.6 (with VASP's single points, to correct its pressure), 6 runs (100 atoms): 2,994 to 3,228 s each on 4 vCPUs (Intel Xeon).", "r²SCAN+rVV10 relaxation in VASP, 6 runs (100 atoms): 191 to 1,300 s each on 16 vCPUs (AMD EPYC, Intel Xeon).", "r²SCAN response to a field in VASP, 4 runs (100 atoms): 450 to 1,286 s each on 16 vCPUs (AMD EPYC, Intel Xeon).", "r²SCAN+rVV10 force constants in VASP, 4 runs (100 atoms): 385 to 506 s each on 16 vCPUs (AMD EPYC, Intel Xeon).", "r²SCAN+rVV10 elastic constants in VASP, 5 runs (100 atoms): 540 to 715 s each on 16 vCPUs (AMD EPYC, Intel Xeon).", "HSE06 levels in VASP, 4 runs (100 atoms): 69 to 114 s each on 16 vCPUs (AMD EPYC, Intel Xeon).", "r²SCAN optical spectrum in VASP, 4 runs (100 atoms): 310 to 778 s each on 16 vCPUs (AMD EPYC, Intel Xeon).", "r²SCAN+rVV10 elastic constants in VASP, with no result: 636 s on 16 vCPUs (Intel Xeon)."]}